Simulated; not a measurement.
{"formula": "Sn2Nb2O7", "space_group": "C2/m", "property": "Seebeck coefficient against doping and temperature", "of": {"carriers": "holes"}, "method": {"name": "Boltzmann equation at a constant relaxation time, on r²SCAN's bands with spin–orbit coupling", "program": "The DFT code and BoltzTraP2 26.3.1", "known_error": "In our only tests with gaps over 1 eV in r²SCAN, on three oxides and TiCoSb, whose gaps reach 2.2 eV, it fell short of all 14 measured coefficients, typically by a third."}, "notes": ["BoltzTraP2 interpolated the bands from 320 k-points that symmetry leaves distinct, and misses further points near the edges by about 1 meV.", "Each mass is that of one parabolic band with as many holes and the same conductivity or Seebeck coefficient.", "The values without an axis are for grains of all orientations side by side. In so low a symmetry the axes are the conductivity's principal ones, which are found anew at each doping and temperature.", "While one sign of carrier conducts, the coefficient depends on how the relaxation time changes with energy, and not on its length. The second set of values has scattering in proportion to the density of states, which in doped crystals missed measurements by more, nearly always falling short, and sometimes had the wrong sign.", "The highest power factor is sought among the dopings of 10¹⁷ to 10²¹ per cm³ that give the coefficient the carriers' own sign, and leave the Fermi level within 0.5 eV of the gap.", "Doping only moves the Fermi level in the static crystal's bands, which is crude at 10²¹ per cm³. Phonon drag and polarons are left out, and whether the crystal can be so doped or so heated isn't calculated.", "The remaining notes are on the crystal's structure and ground state.", "The gap in r²SCAN is typically 20 to 30% too narrow, by our tests."], "structure": {"cell": {"a": 8.043, "b": 7.209, "c": 5.433, "beta": 93.94}, "sites": [["Sn", "4g", 0, 0.2641, 0], ["Nb", "4i", 0.2417, 0, 0.5007], ["O", "2c", 0, 0, 0.5], ["O", "4i", 0.3871, 0, 0.7972], ["O", "8j", 0.1977, 0.3111, 0.7021]], "relaxed_in": "r²SCAN", "starting_structure": "a calculated one from the Alexandria database"}, "values": {"net_doping_per_cm3": [1e+18, 1e+19, 1e+20, 1e+21], "seebeck_coefficient_microvolt_per_K": {"300 K": [515, 319, 139, 39], "600 K": [607, 409, 219, 77], "900 K": [664, 466, 272, 109]}, "seebeck_coefficient_with_scattering_by_density_of_states_microvolt_per_K": {"300 K": [464, 270, 99, 10], "600 K": [551, 354, 165, 27], "900 K": [602, 404, 210, 50]}, "seebeck_coefficient_by_axis_microvolt_per_K": {"best conducting": {"300 K": [513, 317, 138, 35], "600 K": [603, 406, 215, 69], "900 K": [656, 458, 264, 118]}, "second": {"300 K": [516, 320, 141, 42], "600 K": [610, 413, 223, 85], "900 K": [670, 472, 279, 97]}, "third": {"300 K": [524, 328, 146, 42], "600 K": [616, 418, 227, 85], "900 K": [675, 477, 283, 124]}}, "conductivity_over_relaxation_time_1e18_per_ohm_m_s": {"300 K": [0.035, 0.35, 3.4, 26], "600 K": [0.032, 0.32, 3.1, 25], "900 K": [0.029, 0.29, 2.8, 23]}, "conductivity_over_relaxation_time_by_axis_1e18_per_ohm_m_s": {"best conducting": {"300 K": [0.056, 0.56, 5.3, 38], "600 K": [0.05, 0.5, 4.8, 36], "900 K": [0.044, 0.44, 4.2, 33]}, "second": {"300 K": [0.046, 0.46, 4.4, 36], "600 K": [0.042, 0.42, 4.1, 35], "900 K": [0.039, 0.39, 3.8, 33]}, "third": {"300 K": [0.0046, 0.046, 0.47, 4.0], "600 K": [0.0046, 0.046, 0.45, 3.9], "900 K": [0.0043, 0.043, 0.42, 3.8]}}, "fermi_level_below_the_valence_band_top_eV": {"300 K": [-0.09, -0.03, 0.05, 0.26], "600 K": [-0.24, -0.12, 0.02, 0.25], "900 K": [-0.41, -0.23, -0.04, 0.22]}, "conductivity_mass_in_electron_masses": {"300 K": [0.8, 0.8, 0.83, 1.1], "600 K": [0.87, 0.88, 0.9, 1.1], "900 K": [0.97, 0.97, 0.99, 1.2]}, "seebeck_mass_in_electron_masses": {"300 K": [1.2, 1.2, 1.2, 1.3], "600 K": [1.2, 1.2, 1.2, 1.3], "900 K": [1.2, 1.2, 1.3, 1.3]}, "highest_power_factor_over_relaxation_time_1e10_W_per_m_K2_s": {"300 K": 6.6, "600 K": 17, "900 K": 30}, "doping_at_that_power_factor_per_cm3": {"300 K": 1e+20, "600 K": 3e+20, "900 K": 5e+20}, "seebeck_coefficient_at_that_power_factor_microvolt_per_K": {"300 K": 137, "600 K": 139, "900 K": 148}, "gap_of_these_bands_eV": 1.91}, "ground_state": {"method": "r²SCAN", "program": "dft", "energy_above_hull_meV_per_atom": 100, "magnetic_order": "none"}, "notes_on_the_results": {"notes": ["The bands have a gap of 1.91 eV, against a gap of 1.92 eV without spin–orbit coupling.", "Within 0.3 eV of their top, the valence bands have maxima at the zone-boundary point k = (0, 0, 0.5) (one valley). Here k is in the reciprocal axes of the conventional cell. Valleys with a barrier of under 15 meV between them count as one."]}, "run_times": {"this_property": ["r²SCAN+SOC single point with band energies, 3 runs (11 atoms, 72 k-points): from 15 s (bands at 49 k-points) to 36 s (bands at 229 k-points) on 16 vCPUs (AMD EPYC), summing to 67 s.", "BoltzTraP2, band interpolation and Boltzmann transport (11 atoms, 8 bands, 320 irreducible k-points): 7 s on 4 vCPUs (AMD EPYC).", "BoltzTraP2, band interpolation and search for valleys (11 atoms, 8 bands, 320 irreducible k-points): 4 s on 4 vCPUs (AMD EPYC).", "Together these used 19 vCPU-minutes."]}}